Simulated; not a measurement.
{"series": "A free film of polar orthorhombic (Pca2₁) Hf0.5Zr0.5O2 with (001) faces, 2 layers of cations thick, at its crystal's own lattice, with both faces ended alike", "what_changes": "the ending", "about": "These values are gathered from the members' own records, and the series may have further members that aren't given here. A pair of members is compared in the methods that have both. The methods disagree on it if two put it in opposite orders, each by more than any stated margin, and it's otherwise too close to tell if one is within that margin. Signs are counted likewise. A percentage is null where the mean size is within the margin. Agreement between methods doesn't show that they're right.", "quantities": [{"quantity": "the film's gap, in eV", "methods_and_checks": [{"for": ["bare"], "about": "Single points, in VASP unless another code is named, on r²SCAN+rVV10 structures that the learned potential PET-MAD searched, at 0 K with static nuclei. One-shot HSE06 is HSE06's energy and levels on r²SCAN+rVV10's orbitals, without self-consistency. The crystals' ionisation energies in HSE06, one-shot or self-consistent, against 9 from photoemission on oxides and GaN: 7% off on average (our mark is 10%), and 3 are too large in size; the changes between them are 71% off (mark 50%), and 24 of 27 go the right way. This missed our marks. A search with twice the effort, from another seed, found a lower form, by over 0.02 J/m², in 0 of 40 bare films that keep their phase. The largest gain was 0.00 J/m², or 0% of their mean surface energy. The records give the forms so found, but a film with no such start may have missed as much. One-shot gaps are wider than self-consistent ones by 10% in TiO2, 32% in CeO2, and within 5% of them in our other compounds that had both."}, {"for": ["2 × (H2O taken up) on each face"], "about": "Single points, in VASP unless another code is named, on r²SCAN+rVV10 structures that the learned potential PET-MAD searched, at 0 K with static nuclei. One-shot HSE06 is HSE06's energy and levels on r²SCAN+rVV10's orbitals, without self-consistency. The crystals' ionisation energies in HSE06, one-shot or self-consistent, against 9 from photoemission on oxides and GaN: 7% off on average (our mark is 10%), and 3 are too large in size; the changes between them are 71% off (mark 50%), and 24 of 27 go the right way. This missed our marks. A search with twice the effort, from another seed, found a lower form, by over 0.02 J/m², in 3 of 34 films with an ending or moved ions that keep their phase. The largest gain was 0.09 J/m², or 8% of their mean surface energy. The records give the forms so found, but a film with no such start may have missed as much. With hydrogen on the faces, the levels depend on which of several nearly tied arrangements is lowest. In 33 of our first 94 watered films with several forms, those within 0.1 eV of each other differed by over 0.5 eV in the vacuum's step, and by up to 1.9 eV, or 30% of an ionisation energy. One-shot gaps are wider than self-consistent ones by 10% in TiO2, 32% in CeO2, and within 5% of them in our other compounds that had both."}, {"for": ["2 × (O replaced by 2 F) on each face"], "about": "Single points, in VASP unless another code is named, on r²SCAN+rVV10 structures that the learned potential PET-MAD searched, at 0 K with static nuclei. One-shot HSE06 is HSE06's energy and levels on r²SCAN+rVV10's orbitals, without self-consistency. The crystals' ionisation energies in HSE06, one-shot or self-consistent, against 9 from photoemission on oxides and GaN: 7% off on average (our mark is 10%), and 3 are too large in size; the changes between them are 71% off (mark 50%), and 24 of 27 go the right way. This missed our marks. A search with twice the effort, from another seed, found a lower form, by over 0.02 J/m², in 3 of 34 films with an ending or moved ions that keep their phase. The largest gain was 0.09 J/m², or 8% of their mean surface energy. The records give the forms so found, but a film with no such start may have missed as much. One-shot gaps are wider than self-consistent ones by 10% in TiO2, 32% in CeO2, and within 5% of them in our other compounds that had both."}], "members": [{"member": "bare", "note": "It has left its phase, as it was cut.", "r²SCAN+rVV10": 4.59, "one-shot HSE06": 5.82, "HSE06": 5.71}, {"member": "2 × (H2O taken up) on each face", "note": "A film that we count as having left this phase is 0.13 J/m² lower in r²SCAN+rVV10. Its faces have over 11 μC/cm² of uncancelled charge. Any faces with which it leaves its phase are passed over, so its faces needn't be those that it has at other thicknesses. Its polar shift is only rough, and can be off by up to 40% of the crystal's. It's taken from its middle cations' bonded anions alone, as the film is too thin or too rearranged for their whole cages.", "r²SCAN+rVV10": 4.53, "one-shot HSE06": 5.54, "HSE06": 5.43}, {"member": "2 × (O replaced by 2 F) on each face", "note": "It has left its phase, as it was cut.", "r²SCAN+rVV10": 4.79, "one-shot HSE06": 6.07, "HSE06": 5.98}], "agreement": {"margin": 0.05, "all methods": {"on_each_member's_sign": {"agree": 3, "disagree": 0}, "on_each_pair's_order": {"agree": 3, "disagree": 0}}, "one-shot HSE06 against r²SCAN+rVV10": {"on_each_member's_sign": {"agree": 3, "disagree": 0}, "on_each_pair's_order": {"agree": 3, "disagree": 0}, "mean_difference": 1.17, "mean_absolute_difference_as_percent_of_the_mean_size": 25.3, "mean_absolute_difference_in_changes_between_members_as_percent_of_their_mean_size": 103.8}, "HSE06 against r²SCAN+rVV10": {"on_each_member's_sign": {"agree": 3, "disagree": 0}, "on_each_pair's_order": {"agree": 3, "disagree": 0}, "mean_difference": 1.07, "mean_absolute_difference_as_percent_of_the_mean_size": 23.1, "mean_absolute_difference_in_changes_between_members_as_percent_of_their_mean_size": 111.5}}}, {"quantity": "the vacuum's level beside the polarisation's negative face, over that beside its positive one, in eV", "methods_and_checks": [{"for": ["bare"], "about": "Single points, in VASP unless another code is named, on r²SCAN+rVV10 structures that the learned potential PET-MAD searched, at 0 K with static nuclei. One-shot HSE06 is HSE06's energy and levels on r²SCAN+rVV10's orbitals, without self-consistency. It hasn't been checked against measurements. A search with twice the effort, from another seed, found a lower form, by over 0.02 J/m², in 0 of 40 bare films that keep their phase. The largest gain was 0.00 J/m², or 0% of their mean surface energy. The records give the forms so found, but a film with no such start may have missed as much."}, {"for": ["2 × (H2O taken up) on each face"], "about": "Single points, in VASP unless another code is named, on r²SCAN+rVV10 structures that the learned potential PET-MAD searched, at 0 K with static nuclei. One-shot HSE06 is HSE06's energy and levels on r²SCAN+rVV10's orbitals, without self-consistency. It hasn't been checked against measurements. A search with twice the effort, from another seed, found a lower form, by over 0.02 J/m², in 3 of 34 films with an ending or moved ions that keep their phase. The largest gain was 0.09 J/m², or 8% of their mean surface energy. The records give the forms so found, but a film with no such start may have missed as much. With hydrogen on the faces, the levels depend on which of several nearly tied arrangements is lowest. In 33 of our first 94 watered films with several forms, those within 0.1 eV of each other differed by over 0.5 eV in the vacuum's step, and by up to 1.9 eV, or 30% of an ionisation energy."}, {"for": ["2 × (O replaced by 2 F) on each face"], "about": "Single points, in VASP unless another code is named, on r²SCAN+rVV10 structures that the learned potential PET-MAD searched, at 0 K with static nuclei. One-shot HSE06 is HSE06's energy and levels on r²SCAN+rVV10's orbitals, without self-consistency. It hasn't been checked against measurements. A search with twice the effort, from another seed, found a lower form, by over 0.02 J/m², in 3 of 34 films with an ending or moved ions that keep their phase. The largest gain was 0.09 J/m², or 8% of their mean surface energy. The records give the forms so found, but a film with no such start may have missed as much."}], "members": [{"member": "bare", "note": "It has left its phase, as it was cut.", "r²SCAN+rVV10": 0.0, "r²SCAN": 0.0, "PBEsol": 0.0, "LDA": 0.0}, {"member": "2 × (H2O taken up) on each face", "note": "A film that we count as having left this phase is 0.13 J/m² lower in r²SCAN+rVV10. Its faces have over 11 μC/cm² of uncancelled charge. Any faces with which it leaves its phase are passed over, so its faces needn't be those that it has at other thicknesses. Its polar shift is only rough, and can be off by up to 40% of the crystal's. It's taken from its middle cations' bonded anions alone, as the film is too thin or too rearranged for their whole cages.", "r²SCAN+rVV10": 0.33, "r²SCAN": 0.33, "PBEsol": 0.26, "LDA": 0.26}, {"member": "2 × (O replaced by 2 F) on each face", "note": "It has left its phase, as it was cut.", "r²SCAN+rVV10": 0.0, "r²SCAN": 0.0, "PBEsol": 0.0, "LDA": 0.0}], "agreement": {"margin": 0.05, "all methods": {"on_each_member's_sign": {"agree": 1, "disagree": 0, "too_close_to_tell": 2}, "on_each_pair's_order": {"agree": 2, "disagree": 0, "too_close_to_tell": 1}}, "r²SCAN against r²SCAN+rVV10": {"on_each_member's_sign": {"agree": 1, "disagree": 0, "too_close_to_tell": 2}, "on_each_pair's_order": {"agree": 2, "disagree": 0, "too_close_to_tell": 1}, "mean_difference": 0.0, "mean_absolute_difference_as_percent_of_the_mean_size": 0.0, "mean_absolute_difference_in_changes_between_members_as_percent_of_their_mean_size": 0.0}, "PBEsol against r²SCAN+rVV10": {"on_each_member's_sign": {"agree": 1, "disagree": 0, "too_close_to_tell": 2}, "on_each_pair's_order": {"agree": 2, "disagree": 0, "too_close_to_tell": 1}, "mean_difference": -0.0233, "mean_absolute_difference_as_percent_of_the_mean_size": 21.2, "mean_absolute_difference_in_changes_between_members_as_percent_of_their_mean_size": 21.2}, "LDA against r²SCAN+rVV10": {"on_each_member's_sign": {"agree": 1, "disagree": 0, "too_close_to_tell": 2}, "on_each_pair's_order": {"agree": 2, "disagree": 0, "too_close_to_tell": 1}, "mean_difference": -0.0233, "mean_absolute_difference_as_percent_of_the_mean_size": 21.2, "mean_absolute_difference_in_changes_between_members_as_percent_of_their_mean_size": 21.2}}}]}